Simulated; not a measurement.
{"formula": "IrAsTe4", "space_group": "P2/m", "property": "plasma frequency and Fermi velocity", "method": {"name": "r²SCAN+rVV10", "program": "The DFT code and BoltzTraP2 26.3.1", "known_error": "In our tests on 28 metals, its plasma frequencies missed the measured ones by 13% in the median and were mostly too high, most of all in the magnets Fe and FeSn, at 1.7 and 2.6 times the measured."}, "notes": ["BoltzTraP2 interpolated the bands from 981 irreducible k-points. The sums over the Fermi surface are at 300 K, without spin–orbit coupling. The plasma frequency is Drude's, unscreened. All electrons are taken to have one mean free path λ, which isn't calculated. Correlations that make electrons heavier are left out."], "structure": {"cell": {"a": 5.519, "b": 3.996, "c": 7.005, "beta": 91.43}, "sites": [["Ir", "1a", 0, 0, 0], ["As", "1f", 0, 0.5, 0.5], ["Te", "2m", 0.2743, 0, 0.315], ["Te", "2n", 0.2613, 0.5, 0.8556]], "relaxed_in": "r²SCAN+rVV10", "starting_structure": "a calculated one from the Open Quantum Materials Database"}, "values": {"plasma_frequency_eV": 4.47, "rms_fermi_velocity_1e5_m_per_s": 6.53, "resistivity_times_mean_free_path_1e-16_ohm_m2": 18.5, "lowest_plasma_frequency_eV": 4.15, "highest_plasma_frequency_eV": 4.78, "resistivity_times_mean_free_path_along_best_axis_1e-16_ohm_m2": 16.6, "resistivity_times_mean_free_path_along_worst_axis_1e-16_ohm_m2": 22.7}, "ground_state": {"method": "r²SCAN+rVV10", "program": "dft", "energy_above_hull_meV_per_atom": 99, "magnetic_order": "none"}, "notes_on_the_results": {"notes": ["The plasma frequency is 4.78 eV along b, 4.45 at 23° from [10−1] and 4.15 at 9° from [101], with a root mean square of 4.47. On their own k-mesh, these sums have 0.46 states per eV and atom at the Fermi level.", "The resistivity times λ is 16.6 × 10⁻¹⁶ Ω m² along b, 17.2 at 20° from [10−1] and 22.7 at 7° from [101], with a harmonic mean of 18.5."]}, "run_times": {"this_property": ["r²SCAN+rVV10 single point with band energies, 5 runs (6 atoms, 280 k-points): from 7 s (bands at 371 k-points) to 15 s (bands at 140 k-points) on 16 vCPUs, summing to 54 s.", "BoltzTraP2, band interpolation and Boltzmann transport, 3 runs (6 atoms, 3 bands): from 6 s (140 irreducible k-points) to 8 s (981 irreducible k-points) on 4 vCPUs (Intel Xeon), summing to 21 s.", "Together these used 16 vCPU-minutes."]}}